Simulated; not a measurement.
{"material": "amorphous SiO₂/largely crystalline HfO₂ with an oxide layer of 75% B and 25% Nb", "family": "dipole layers between amorphous silica and largely crystalline hafnia", "design": {"dopant": "Nb", "codopant": "B", "share": 75}, "added_cations_1e14_per_cm2": {"B": 5.44, "Nb": 1.81}, "method": "Learned potentials made this structure. NEP89 quenched the two films, and PET-MAD relaxed them, and then, with every mass set to 25 u, melted the middle of the stack at 5000 K, held it at 3200 K for 4.5 ps, cooled it to 1400 K in 9 ps and then to 100 K, and relaxed it. r²SCAN at 500 eV (PAW, Γ point, dipole correction) then relaxed it for up to 12 steps, towards 0.12 eV/Å. Atoms tagged 0 stayed where the potentials put them, and those tagged 2 moved as one body. The undoped stacks' and crystalline oxides' values were calculated beforehand in the DFT code, with the same PAW files. A threshold shift is the vacuum step of a blank, which is the same stack with a layer of HfO₂, less this stack's.", "check_against_measurements": "This method missed its check: for six elements, differences between mean shifts were 0.32 V off, where 0.25 was allowed and predicting no change gives 0.44. That supports a large change's direction, and not its size. The other quantities are unchecked. No measured shift was compared for B. No measured shift was compared for Nb.", "limits": "There is no silicon channel, gate metal or fixed charge, and the layer was put at the interface by hand. The potentials have no explicit long-range electrostatics. PET-MAD's energies favour large dipoles more than r²SCAN's do, so it probably exaggerates differences between layers. The slab's free faces can set its gap. The melt's height is fixed by an assumed volume for each oxide, which the added thickness mostly repeats.", "note": "This is one small glass. Its step scatters from glass to glass by 0.6 to 1.2 V, depending on the layer, so only the mean of many is a prediction. A state's shares are as the DFT code divides it among the atoms, and another division would give other shares.", "zero_of_the_shifts": "The blank only adds HfO₂ to HfO₂, which should shift nothing, yet its vacuum step lies 0.26 ± 0.05 V from that of the stack with no layer, for an unknown cause. So the zero of these shifts is unsure by about that much, and those from the blank were mostly more negative than the measured ones. This layer's mean shift is negative from the blank and positive from the stack with no layer, so the calculation doesn't show which way it moves a threshold.", "threshold_shift_of_all_cells_V": {"mean": -0.099, "standard_error": 0.079, "cells": 126, "mean_from_the_stack_with_no_layer": 0.168}, "r2SCAN": {"vacuum_step_hafnia_less_silica_eV": -1.41, "slab_gap_eV": 3.844, "highest_filled_state_shares": {"O": 0.95, "Si": 0.0, "Hf": 0.05, "B": 0.0, "Nb": 0.0}, "lowest_empty_state_shares": {"O": 0.32, "Si": 0.0, "Hf": 0.07, "B": 0.03, "Nb": 0.58}, "threshold_shift_V": 0.636, "largest_force_left_eV_per_angstrom": 0.099, "dopants": {"B": {"effective_coordination_number": 2.97, "oxygen_bond_angstrom": 1.369, "share_of_its_oxygens_on_Si": 0.24, "share_of_its_oxygens_on_Hf": 0.47}, "Nb": {"effective_coordination_number": 5.12, "oxygen_bond_angstrom": 1.944, "share_of_its_oxygens_on_Si": 0.27, "share_of_its_oxygens_on_Hf": 0.36}}, "Si_O_Si_bridges": 42, "oxygens_on_one_Si": 12, "O_O_bonds": 0}, "structure_from_the_learned_potentials": {"cell_angstrom": [10.5, 10.5, 29.0], "elements": "O O O O O O Si O O O O Si O Si O O O O O O Si Si O O O Si O O Si Si O O Si O O O Si Si O O O Si O Si O Si O O O O O Si Si Si O O Si Si O Si O Si O Si O O O Si O O O Si O O O Hf O O O Hf Hf Hf O O O Hf Hf O O O O O O O O O O O Hf O O Hf O Hf O Hf O O Hf Hf O O Hf O O Hf Hf Hf O O O O O Hf Hf Hf O O O O O O Hf O O O Hf Hf O O Hf Hf O O B B O O O B O O O B O O O O O O Nb O B Nb O B", "tags": "1000110101101101010001000110101111010011010010111001100011011011001000101211222212112122121222211111122121122121211221122221211112122112111222121111111111111111111111", "positions_angstrom": [[10.392, 5.677, 12.19], [0.661, 9.747, 8.193], [6.392, 0.08, 5.928], [7.056, 6.276, 7.818], [9.651, 1.508, 11.879], [6.537, 4.246, 9.535], [3.548, 4.322, 8.44], [9.987, 3.206, 13.936], [1.014, 5.761, 5.57], [1.625, 10.052, 10.952], [6.062, 7.899, 13.287], [2.032, 4.522, 5.869], [1.208, 9.131, 15.938], [6.703, 9.607, 9.952], [0.21, 8.219, 6.075], [8.798, 2.145, 9.474], [8.786, 9.761, 6.918], [3.75, 5.31, 9.686], [6.623, 9.384, 8.343], [3.448, 2.837, 9.087], [7.683, 5.137, 8.749], [2.648, 8.762, 15.199], [4.848, 4.446, 7.471], [6.923, 8.059, 5.993], [3.56, 4.6, 5.218], [0.745, 6.924, 9.386], [4.978, 3.91, 11.625], [0.083, 6.417, 7.982], [1.82, 9.659, 9.376], [8.781, 2.547, 7.943], [7.001, 8.189, 10.625], [2.792, 5.348, 12.179], [1.155, 8.959, 17.531], [2.591, 9.232, 13.633], [0.452, 0.403, 5.815], [1.027, 3.398, 11.717], [10.4, 6.648, 6.372], [6.131, 1.59, 6.496], [1.248, 5.524, 10.057], [7.981, 6.564, 12.204], [1.228, 3.154, 5.42], [1.24, 4.988, 11.582], [7.602, 1.926, 7.055], [0.953, 1.858, 6.381], [1.975, 8.007, 9.323], [5.069, 4.354, 5.864], [8.665, 5.536, 9.964], [5.251, 10.03, 10.555], [7.414, 2.712, 11.596], [2.431, 1.623, 6.991], [10.278, 2.245, 7.435], [0.172, 2.42, 12.713], [8.386, 1.58, 10.913], [3.51, 1.493, 8.183], [5.62, 2.829, 5.544], [5.017, 1.381, 7.649], [6.552, 7.287, 11.875], [6.141, 3.23, 10.728], [8.871, 6.285, 5.885], [4.204, 5.287, 11.237], [1.244, 1.336, 13.276], [7.275, 6.494, 6.227], [5.27, 6.468, 11.333], [9.252, 6.369, 11.223], [2.263, 4.556, 7.481], [8.531, 4.134, 7.811], [7.806, 0.11, 10.586], [10.399, 9.663, 6.748], [6.222, 5.468, 5.472], [3.064, 0.186, 8.992], [10.105, 7.53, 10.417], [7.186, 9.444, 6.807], [7.662, 8.879, 19.519], [4.021, 10.177, 23.77], [4.069, 1.388, 20.12], [9.207, 7.626, 19.502], [9.258, 2.53, 21.769], [7.518, 7.737, 23.725], [7.523, 10.179, 23.773], [5.769, 3.778, 23.353], [4.752, 3.153, 16.844], [7.52, 1.119, 22.248], [8.892, 1.826, 17.755], [7.585, 1.288, 20.155], [4.019, 2.484, 23.72], [4.228, 10.393, 17.835], [4.024, 6.364, 22.247], [9.27, 0.0, 21.959], [3.682, 6.646, 19.919], [4.018, 4.927, 23.778], [0.442, 1.57, 20.023], [2.264, 2.524, 21.768], [0.524, 4.924, 23.783], [9.266, 7.778, 21.767], [5.772, 0.001, 21.956], [10.234, 8.844, 18.223], [2.208, 3.982, 19.324], [9.37, 4.415, 18.368], [2.292, 2.096, 19.456], [7.554, 6.396, 20.116], [5.133, 3.969, 18.711], [5.773, 9.029, 23.345], [5.766, 2.527, 21.765], [7.22, 5.077, 18.319], [7.519, 4.928, 23.782], [2.626, 5.584, 18.299], [3.93, 3.25, 14.82], [0.514, 2.482, 23.723], [9.268, 3.778, 23.357], [5.925, 7.958, 19.574], [5.772, 5.248, 21.963], [5.743, 9.019, 17.719], [7.52, 6.367, 22.253], [7.644, 10.122, 16.737], [7.447, 3.742, 19.801], [2.274, 9.026, 23.345], [0.524, 6.361, 22.25], [7.507, 1.69, 16.412], [4.977, 5.863, 14.004], [2.28, 7.773, 21.761], [7.513, 2.485, 23.726], [4.028, 7.734, 23.718], [9.272, 5.252, 21.97], [2.478, 8.293, 19.85], [4.02, 1.115, 22.245], [3.169, 5.271, 14.707], [3.615, 4.925, 16.692], [5.795, 1.392, 17.878], [8.384, 8.665, 15.206], [0.529, 7.732, 23.717], [8.475, 0.702, 14.89], [2.272, 5.246, 21.96], [9.271, 9.03, 23.35], [3.71, 9.602, 16.099], [0.612, 7.009, 20.141], [0.522, 10.173, 23.776], [9.12, 2.531, 19.541], [5.908, 2.383, 19.709], [2.083, 10.022, 18.463], [2.268, 10.498, 21.957], [0.519, 1.114, 22.25], [2.27, 3.777, 23.353], [3.266, 1.858, 17.607], [5.773, 7.776, 21.761], [4.471, 1.987, 14.552], [10.233, 4.661, 17.295], [1.284, 4.609, 14.598], [6.819, 3.693, 16.767], [9.89, 4.134, 16.059], [0.093, 4.031, 14.871], [5.645, 1.802, 10.135], [5.936, 6.606, 18.103], [5.55, 1.74, 15.387], [4.866, 0.828, 10.694], [3.736, 1.145, 11.338], [2.833, 7.168, 15.141], [6.14, 7.232, 15.526], [0.865, 5.365, 17.455], [3.889, 1.056, 13.799], [8.402, 6.858, 17.62], [2.574, 0.278, 12.562], [4.241, 9.25, 19.657], [8.294, 9.997, 15.472], [7.199, 8.124, 16.754], [2.128, 7.634, 17.947], [5.691, 6.977, 14.252]]}, "structure_after_r2SCAN": {"cell_angstrom": [10.5, 10.5, 29.0], "elements": "O O O O O O Si O O O O Si O Si O O O O O O Si Si O O O Si O O Si Si O O Si O O O Si Si O O O Si O Si O Si O O O O O Si Si Si O O Si Si O Si O Si O Si O O O Si O O O Si O O O Hf O O O Hf Hf Hf O O O Hf Hf O O O O O O O O O O O Hf O O Hf O Hf O Hf O O Hf Hf O O Hf O O Hf Hf Hf O O O O O Hf Hf Hf O O O O O O Hf O O O Hf Hf O O Hf Hf O O B B O O O B O O O B O O O O O O Nb O B Nb O B", "tags": "1000110101101101010001000110101111010011010010111001100011011011001000101211222212112122121222211111122121122121211221122221211112122112111222121111111111111111111111", "positions_angstrom": [[10.393, 5.652, 12.178], [0.661, 9.747, 8.193], [6.392, 0.08, 5.928], [7.056, 6.276, 7.818], [9.649, 1.459, 11.835], [6.542, 4.229, 9.533], [3.548, 4.322, 8.44], [9.955, 3.143, 13.877], [1.014, 5.761, 5.57], [1.619, 10.018, 10.947], [6.042, 7.818, 13.325], [2.032, 4.522, 5.869], [1.177, 8.984, 15.996], [6.676, 9.586, 9.955], [0.21, 8.219, 6.075], [8.782, 2.128, 9.466], [8.786, 9.761, 6.918], [3.748, 5.307, 9.686], [6.623, 9.384, 8.343], [3.448, 2.837, 9.087], [7.683, 5.137, 8.749], [2.598, 8.632, 15.21], [4.848, 4.446, 7.471], [6.923, 8.059, 5.993], [3.56, 4.6, 5.218], [0.746, 6.914, 9.386], [4.965, 3.887, 11.616], [0.083, 6.417, 7.982], [1.825, 9.647, 9.367], [8.781, 2.547, 7.943], [6.966, 8.177, 10.648], [2.772, 5.304, 12.165], [1.173, 8.788, 17.584], [2.511, 9.14, 13.658], [0.452, 0.403, 5.815], [1.007, 3.367, 11.676], [10.4, 6.648, 6.372], [6.131, 1.59, 6.496], [1.241, 5.506, 10.041], [7.985, 6.558, 12.206], [1.228, 3.154, 5.42], [1.232, 4.959, 11.56], [7.602, 1.926, 7.055], [0.953, 1.858, 6.381], [1.978, 7.995, 9.307], [5.069, 4.354, 5.864], [8.66, 5.536, 9.964], [5.221, 10.011, 10.541], [7.399, 2.682, 11.591], [2.431, 1.623, 6.991], [10.278, 2.245, 7.435], [0.17, 2.372, 12.662], [8.364, 1.554, 10.897], [3.51, 1.493, 8.183], [5.62, 2.829, 5.544], [5.017, 1.381, 7.649], [6.542, 7.256, 11.892], [6.13, 3.21, 10.72], [8.871, 6.285, 5.885], [4.189, 5.264, 11.245], [1.236, 1.298, 13.254], [7.275, 6.494, 6.227], [5.264, 6.439, 11.342], [9.254, 6.361, 11.224], [2.263, 4.556, 7.481], [8.531, 4.134, 7.811], [7.779, 0.089, 10.581], [10.399, 9.663, 6.748], [6.222, 5.468, 5.472], [3.064, 0.186, 8.992], [10.108, 7.519, 10.417], [7.186, 9.444, 6.807], [7.661, 8.545, 19.421], [4.05, 9.866, 23.751], [4.096, 1.11, 20.091], [9.247, 7.32, 19.478], [9.286, 2.219, 21.75], [7.546, 7.426, 23.706], [7.552, 9.869, 23.754], [5.797, 3.467, 23.334], [4.75, 2.971, 16.866], [7.549, 0.808, 22.229], [8.892, 1.545, 17.713], [7.608, 0.983, 20.135], [4.048, 2.173, 23.701], [4.254, 10.156, 17.859], [4.052, 6.053, 22.228], [9.299, -0.311, 21.94], [3.718, 6.406, 19.895], [4.047, 4.616, 23.759], [0.469, 1.276, 20.009], [2.292, 2.213, 21.748], [0.552, 4.613, 23.763], [9.294, 7.467, 21.748], [5.801, -0.31, 21.936], [10.286, 8.653, 18.345], [2.159, 3.714, 19.293], [9.424, 4.122, 18.372], [2.312, 1.827, 19.443], [7.575, 6.092, 20.111], [5.177, 3.718, 18.737], [5.802, 8.718, 23.326], [5.795, 2.216, 21.746], [7.301, 4.788, 18.323], [7.547, 4.618, 23.763], [2.554, 5.368, 18.344], [3.958, 3.125, 14.819], [0.542, 2.171, 23.704], [9.296, 3.468, 23.338], [5.916, 7.65, 19.564], [5.801, 4.937, 21.944], [5.689, 8.723, 17.73], [7.549, 6.056, 22.234], [7.568, 9.832, 16.738], [7.502, 3.435, 19.792], [2.303, 8.715, 23.326], [0.553, 6.05, 22.231], [7.476, 1.406, 16.404], [4.92, 5.765, 13.968], [2.308, 7.462, 21.742], [7.542, 2.175, 23.706], [4.056, 7.424, 23.699], [9.301, 4.941, 21.951], [2.514, 8.077, 19.87], [4.049, 0.804, 22.226], [3.164, 5.137, 14.763], [3.602, 4.759, 16.742], [5.819, 1.136, 17.868], [8.424, 8.35, 15.287], [0.558, 7.421, 23.698], [8.437, 0.381, 14.887], [2.301, 4.935, 21.941], [9.3, 8.72, 23.331], [3.686, 9.446, 16.105], [0.656, 6.651, 20.112], [0.55, 9.862, 23.757], [9.149, 2.202, 19.511], [5.946, 2.111, 19.698], [2.124, 9.845, 18.503], [2.297, 10.187, 21.937], [0.548, 0.803, 22.231], [2.298, 3.467, 23.334], [3.303, 1.652, 17.606], [5.802, 7.466, 21.742], [4.46, 1.847, 14.563], [10.233, 4.447, 17.278], [1.287, 4.461, 14.615], [6.836, 3.44, 16.78], [9.872, 3.951, 16.04], [0.08, 3.901, 14.854], [5.608, 1.788, 10.141], [6.034, 6.342, 18.054], [5.534, 1.566, 15.391], [4.836, 0.81, 10.707], [3.713, 1.106, 11.376], [2.783, 7.036, 15.142], [6.1, 7.037, 15.538], [0.834, 5.199, 17.431], [3.861, 0.918, 13.821], [8.489, 6.561, 17.621], [2.548, 0.193, 12.578], [4.266, 8.992, 19.699], [8.263, 9.689, 15.492], [7.191, 7.832, 16.803], [2.139, 7.454, 17.966], [5.655, 6.859, 14.25]]}, "run_times": ["melt and quench of 2 cells with the learned potential PET-MAD, 64 runs (166 atoms): 2,622 to 7,358 s each on 4 vCPUs (AMD EPYC, Intel Xeon).", "r²SCAN relaxation, 128 runs (166 atoms): 108 to 1,376 s each on 16 vCPUs (AMD EPYC, Intel Xeon).", "HSE06 single point, 4 runs (166 atoms): 600 to 848 s each on 16 vCPUs (AMD EPYC, Intel Xeon)."]}